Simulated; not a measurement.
{"formula": "GaPO4", "space_group": "C222_1", "property": "surface energy and band edges", "of": {"face": "(1 1 0)", "termination": "GaO, with O at 0.24 Å beneath it as cut"}, "method": {"name": "r²SCAN on a slab, with HSE06 for the band edges that are marked so", "program": "dft", "known_error": "In our tests on ten faces, ionisation energies were on average 0.4 eV off in HSE06 and 0.8 in r²SCAN, and up to 1.1 and 1.7 too low (MgO), and seven faces' affinities 0.3 and 0.4 eV off on average, and up to 0.9 and 1.2; the surface energy is untested."}, "notes": ["The cut parts groups that share a corner in the crystal, and leaves the bridging O on only one of them. Such a face may bond again in a way that wasn't found, and lie much lower.", "The band edges are the crystal's own, and leave out the face's states in the gap.", "The cut breaks 5.9 Ga–O (1.82 Å) bonds per nm², for the two new faces together.", "The slab is bare and stoichiometric. A learned potential (PET-OMat) chose its cut and starting positions, from which r²SCAN relaxed it, with its middle held. A reconstruction may have been missed.", "The remaining notes are on the crystal's structure and ground state.", "A real form can lie above another if it is made at high pressure or temperature. DFT can also misrank two forms, as r²SCAN puts rutile above anatase, and hcp Co above bcc.", "The gap in r²SCAN is typically 20 to 30% too narrow, by our tests."], "caution": "Some of these results are doubtful; see the notes after them.", "structure": {"cell": {"a": 6.963, "b": 6.986, "c": 6.887}, "sites": [["Ga", "4a", 0.1842, 0, 0], ["P", "4b", 0, 0.3198, 0.25], ["O", "8c", 0.0272, 0.1984, 0.0664], ["O", "8c", 0.1773, 0.4463, 0.2827]], "relaxed_in": "r²SCAN", "starting_structure": "a measured one from the Crystallography Open Database", "slab": {"atoms": 60, "thickness_A": 24.7, "surface_cell": {"a": 4.93, "b": 6.89, "gamma": 90.0}}}, "values": {"surface_energy_J_per_m2": 0.97, "ionisation_energy_eV": 9.15, "electron_affinity_eV": 3.79, "ionisation_energy_hse06_eV": 10.04, "electron_affinity_hse06_eV": 3.42, "gap_at_face_eV": 4.94, "filled_surface_states_above_valence_top_eV": 0.29, "empty_surface_states_below_conduction_bottom_eV": 0.14, "tensile_surface_stress_averaged_over_directions_N_per_m": -0.7, "outer_atoms_move_out_from_slab_middle_A": {"Ga": -1.36, "O": -1.17}}, "ground_state": {"method": "r²SCAN", "program": "dft", "energy_above_hull_meV_per_atom": 8, "magnetic_order": "none"}, "notes_on_the_results": {"notes": ["Relaxing moves Ga atoms by up to 1.4 Å, so the values are of a face that has rearranged, and may no longer end as it was cut.", "The remaining notes are on the crystal's structure and ground state.", "The crystal lies 8 meV per atom above another structure of this formula, a measured one (COD 1518035) in space group P3_121."]}, "run_times": {"this_property": ["The learned potential PET-OMat, first guess at the structure, which DFT may not use (12 atoms): 10 s on 4 vCPUs (Intel Xeon).", "The learned potential PET-OMat, screening and relaxations of candidate slabs, 3 runs (at most 128 atoms): from 2.0 min (1 face) to 9.1 min (12 faces) on 16 vCPUs (Intel Xeon), summing to 13 min.", "r²SCAN relaxation in a fixed cell (60 atoms, 6 k-points, cell with vacuum, 5 steps): 21 s on 16 vCPUs (AMD EPYC).", "r²SCAN relaxation in a fixed cell (36 atoms, 12 k-points, cell with vacuum, 12 steps): 5 s on one H100 GPU.", "r²SCAN single point, 4 runs: from 6 s (12 atoms, 75 k-points) to 58 s (60 atoms, 9 k-points, cell with vacuum) on 4 vCPUs, summing to 1.7 min.", "r²SCAN relaxation in a fixed cell, 4 runs (cell with vacuum): from 21 s (48 atoms, 9 k-points, 8 steps) to 89 s (72 atoms, 9 k-points, 17 steps) on 16 vCPUs, summing to 3.8 min.", "r²SCAN single point, 5 runs (cell with vacuum): from 21 s (72 atoms, 9 k-points) to 48 s (96 atoms, 9 k-points) on 16 vCPUs (Intel Xeon), summing to 2.4 min.", "r²SCAN single point, 3 runs: from 39 s (24 atoms, 36 k-points) to 78 s (48 atoms, 4 k-points, cell with vacuum) on 4 vCPUs (Intel Xeon), summing to 3.0 min.", "r²SCAN single point with band energies, 3 runs (cell with vacuum): from 96 s (72 atoms, 9 k-points, bands at 16 k-points) to 2.3 min (96 atoms, 9 k-points, bands at 14 k-points) on 16 vCPUs (Intel Xeon), summing to 5.5 min.", "r²SCAN single point with band energies, 2 runs (12 atoms, bands at 1 k-point): 4 s (32 k-points) and 4 s (45 k-points) on 4 vCPUs (AMD EPYC).", "HSE06 single point with band energies (12 atoms, 32 k-points, bands at 1 k-point): 19 s on 16 vCPUs (AMD EPYC).", "HSE06 single point, 3 runs (cell with vacuum): from 35 s (48 atoms, 4 k-points) to 1.7 min (60 atoms, 4 k-points) on 16 vCPUs, summing to 3.6 min.", "Together these used 8.1 vCPU-hours and 5 s of an H100.", "These runs were for 3 cuts of its faces together."]}}